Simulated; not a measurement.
{"formula": "C20H24N2O10", "space_group": "P-1", "property": "relaxed structure and formation energy", "method": {"name": "r²SCAN+rVV10", "program": "dft", "known_error": "On molecular and organic crystals with hydrogen in our tests, none with a Hubbard U, it put 14 formation energies 0.1 eV per atom below their measured enthalpies, and made volumes 5% too small, on average. Its competing phases and elements may have used any of our builds. Put on one zero, their energies agreed within 0.13 meV per atom in nine of ten, but about one magnetic run in fifty ended in another state."}, "notes": ["The hull is built from a list of measured and predicted phases of these elements, in the same method. Most of those were relaxed by a learned potential and then loosely by DFT, which in a few left the potential's cell as it was.", "The formation energy leaves out zero-point energy, which matters with so much hydrogen, and in our tests those of compounds rich in N–H bonds lay 0.06 to 0.19 eV per atom below their measured enthalpies.", "The cohesive energy is relative to free atoms, and not to free molecules.", "An organic compound can lie far above the hull and still keep, since its bonds change only over high barriers.", "The groups are judged by their atoms' distances, and leave out bonds to metals.", "A label such as C1 counts that element's sites, in the structure's order.", "The formation energy is relative to graphite, H₂ molecules, O₂ molecules and N₂ molecules.", "Our list of phases has no other structure of this formula, so none was compared.", "In a crystal of molecules, the gap in r²SCAN+rVV10 was typically 35 to 45% narrower than by G₀W₀ in our tests."], "caution": "Some of these results are doubtful; see the notes after them.", "structure": {"cell": {"a": 5.902, "b": 8.121, "c": 9.7, "alpha": 91.96, "beta": 95.1, "gamma": 89.95}, "sites": [["C", "2i", 0.0251, 0.2836, 0.1135], ["C", "2i", 0.0737, 0.8088, 0.1481], ["C", "2i", 0.065, 0.2792, 0.9714], ["C", "2i", 0.1756, 0.3754, 0.2053], ["C", "2i", 0.1643, 0.7957, 0.8183], ["C", "2i", 0.2502, 0.3662, 0.9314], ["C", "2i", 0.2835, 0.0766, 0.4682], ["C", "2i", 0.3615, 0.457, 0.1636], ["C", "2i", 0.4032, 0.455, 0.024], ["C", "2i", 0.4163, 0.1041, 0.6071], ["H", "2i", 0.1421, 0.3844, 0.313], ["H", "2i", 0.1991, 0.5505, 0.5959], ["H", "2i", 0.1722, 0.9693, 0.4674], ["H", "2i", 0.1819, 0.1849, 0.4429], ["H", "2i", 0.2569, 0.9204, -0.0062], ["H", "2i", 0.2681, 0.3633, 0.8213], ["H", "2i", 0.3461, 0.0123, 0.2632], ["H", "2i", 0.3406, 0.5393, 0.4728], ["H", "2i", 0.2993, 0.1229, 0.6868], ["H", "2i", 0.4719, 0.5234, 0.2415], ["H", "2i", 0.4699, 0.7899, 0.3913], ["H", "2i", 0.4524, 0.8609, 0.6566], ["O", "2i", 0.0445, 0.7753, 0.2683], ["O", "2i", 0.1931, 0.7562, 0.6959], ["O", "2i", 0.2162, 0.921, 0.1199], ["O", "2i", 0.2776, 0.4713, 0.5396], ["O", "2i", 0.2938, 0.9059, 0.8835], ["N", "2i", 0.4392, 0.0416, 0.3584]], "relaxed_in": "r²SCAN+rVV10", "before_relaxation": {"source": "a measured one from the Crystallography Open Database", "space_group": "P-1", "cell": {"a": 6.202, "b": 8.344, "c": 9.651, "alpha": 91.16, "beta": 93.38, "gamma": 94.22}, "sites": [["C", "2i", 0.0203, 0.2877, 0.1124], ["C", "2i", 0.0578, 0.8113, 0.148], ["C", "2i", 0.0687, 0.2797, 0.9715], ["C", "2i", 0.163, 0.3806, 0.2039], ["C", "2i", 0.1718, 0.793, 0.819], ["C", "2i", 0.2567, 0.3654, 0.9325], ["C", "2i", 0.3051, 0.0791, 0.4726], ["C", "2i", 0.3499, 0.4622, 0.1626], ["C", "2i", 0.4011, 0.4558, 0.024], ["C", "2i", 0.4429, 0.1102, 0.6048], ["H", "2i", 0.126, 0.391, 0.302], ["H", "2i", 0.196, 0.559, 0.607], ["H", "2i", 0.209, 0.981, 0.475], ["H", "2i", 0.232, 0.173, 0.452], ["H", "2i", 0.249, 0.913, 0.013], ["H", "2i", 0.294, 0.361, 0.839], ["H", "2i", 0.341, 0.006, 0.271], ["H", "2i", 0.354, 0.487, 0.517], ["H", "2i", 0.357, 0.13, 0.676], ["H", "2i", 0.441, 0.531, 0.234], ["H", "2i", 0.447, 0.797, 0.403], ["H", "2i", 0.465, 0.877, 0.66], ["O", "2i", 0.0121, 0.7876, 0.2674], ["O", "2i", 0.2027, 0.7567, 0.6978], ["O", "2i", 0.2108, 0.916, 0.122], ["O", "2i", 0.2295, 0.4471, 0.5632], ["O", "2i", 0.2984, 0.9001, 0.8852], ["N", "2i", 0.4388, 0.0332, 0.3589]]}}, "values": {"formation_energy_eV_per_atom": -0.461, "energy_above_hull_meV_per_atom": 153, "cohesive_energy_eV_per_atom": 4.9, "band_gap_eV": 2.45, "gap_is_direct": false, "least_direct_gap_eV": 2.9, "density_g_per_cm3": 1.62, "volume_Å3_per_atom": 8.26, "magnetic_order": "none", "covalent_groups_of_non_metals_per_formula_unit": {"C16H8O8": 1, "C4H12N2": 1, "H2O": 2}, "dimensions_of_bonding": 0, "is_polar": false, "nearest_neighbours_Å": {"H–O": 0.96, "H–N": 1.04, "C–H": 1.08, "C–O": 1.23, "C–C": 1.38}, "neighbours": {"C1, C3 and C9": "3 C at 1.39 to 1.52 Å", "C2 and C5": "2 O at 1.23 to 1.29 Å (120 to 122° apart) and 1 C at 1.50 to 1.52 Å", "C4, C6 and C8": "1 H at 1.08 Å and 2 C at 1.38 to 1.40 Å (C–C–C 120 to 124°)", "C7 and C10": "2 H at 1.09 Å (109° apart), 1 N at 1.49 Å and 1 C at 1.51 Å (N–C–C 110 to 111°)", "H1, H3, H4, H6, H9, H10 and H11": "1 C at 1.08 to 1.09 Å", "H2": "1 O at 0.97 Å, facing 1 O at 1.91 Å (O–H···O 150°)", "H5": "2 O at 1.11 and 1.27 Å (174° apart)", "H7": "1 N at 1.05 Å, facing 1 O at 1.68 Å (N–H···O 167°)", "H8": "1 O at 0.96 Å, facing 1 O at 2.27 Å (O–H···O 117°)", "H12": "1 N at 1.04 Å, facing 1 O at 1.83 Å (N–H···O 158°)", "O1 and O2": "1 C at 1.23 to 1.25 Å", "O3": "1 H at 1.27 Å and 1 C at 1.29 Å", "O4": "2 H at 0.96 and 0.97 Å (103° apart)", "O5": "1 H at 1.11 Å and 1 C at 1.29 Å", "N": "2 H at 1.04 and 1.05 Å (108° apart) and 2 C at 1.49 Å (C–N–C 111°)"}, "lowest_mixture_of_other_formulas": [{"formula": "H2O", "space_group": "R-3", "share_of_atoms": 0.375, "formation_energy_eV_per_atom": -1.067, "structure_is_from": "the Materials Project"}, {"formula": "C", "share_of_atoms": 0.348}, {"formula": "(NH4)2CO3·H2O", "space_group": "Pnma", "share_of_atoms": 0.152, "formation_energy_eV_per_atom": -0.855, "structure_is_from": "OQMD"}, {"formula": "NH3·H2O", "space_group": "Pbca", "share_of_atoms": 0.125, "formation_energy_eV_per_atom": -0.675}], "energy_above_that_mixture_meV_per_atom": 153}, "measured": ["Measured at an unlisted temperature: a = 6.202 Å, b = 8.344 Å, c = 9.651 Å, α = 91.16°, β = 93.38° and γ = 94.22° (Xiao et al., CrystEngComm, 2010; COD 7212214). The relaxed volume is 6.9% smaller. In the measured cell, the relaxed fractional coordinates put the farthest atom 0.62 Å from its measured place."], "notes_on_the_results": {"notes": ["DFT reaches this structure both by itself and after a learned potential has taken the relaxation's first steps. No distortion of lower symmetry was looked for, except any that an order of spins or orbitals brings, so the crystal may be unstable against one.", "The crystal's relaxation moved far from the starting structure.", "Its volume ends 7% smaller than in the measured structure from which it began. The calculation leaves out thermal and zero-point expansion.", "The strongest bonds, judged by their lengths, form separate C₁₆H₈O₈, C₄H₁₂N₂ and H₂O groups, and the shortest contact between those is H–O at 1.68 Å. Between atoms other than H it is O–N at 2.71 Å.", "No moments survive from a start with parallel spins.", "The band gap is indirect, from Γ to the zone-boundary point k = (0.5, 0, −0.5). The least direct gap lies at a point near k = (0.14, 0.22, 0.08). Here k is in the reciprocal axes of the conventional cell."]}, "run_times": {"relaxation_and_ground_state": ["The learned potential PET-MAD, first guess at the structure, which DFT may not use (56 atoms): 35 s on 4 vCPUs (AMD EPYC).", "r²SCAN+rVV10 single point, 2 runs (56 atoms, 24 k-points, spin-polarised): 11 s each on 16 vCPUs (AMD EPYC).", "r²SCAN+rVV10 relaxation, 5 runs (56 atoms): from 7 s (12 k-points, 2 steps) to 27 s (24 k-points, 15 steps) on 16 vCPUs (AMD EPYC), summing to 84 s.", "r²SCAN+rVV10 single point with band energies, 3 runs (56 atoms, 24 k-points): from 9 s (bands at 15 k-points) to 20 s (bands at 113 k-points) on 16 vCPUs (AMD EPYC), summing to 41 s.", "Together these used 42 vCPU-minutes."]}}